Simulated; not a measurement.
{"formula": "KPbSnCl5", "space_group": "C2/c", "property": "electric field gradients and quadrupole couplings", "method": {"name": "r²SCAN+rVV10", "program": "dft", "known_error": "In our tests on 74 crystals, 83 quadrupole couplings of various elements lay typically 10% from the measured ones, and within 25% four times in five, though small ones can be far off."}, "notes": ["The gradients are for atoms at rest. Vzz is the tensor's principal value of largest size. A coupling is the size of eQVzz/h, for the isotope's tabulated quadrupole moment Q (Stone, IAEA, INDC(NDS)-0833, 2021). A site's number counts its element's sites in the structure's order.", "Spin–orbit coupling is left out, which can move the gradients at and beside Pb and Sn. In our tests it moved some heavy elements' by next to nothing, and Bi's in Bi₂Se₃ by over half.", "We haven't compared a gradient at Pb with measurement, so the known error doesn't cover it.", "The remaining notes are on the crystal's structure and ground state.", "Without spin–orbit coupling, the gap in r²SCAN+rVV10 of a halide of Tl or Pb is typically about 10% too narrow.", "With spin–orbit coupling a gap in r²SCAN+rVV10 is usually too narrow, so it needn't be nearer the real one than the gap without."], "structure": {"cell": {"a": 10.243, "b": 11.206, "c": 9.764, "beta": 113.04}, "sites": [["K", "4e", 0, 0.0862, 0.25], ["Pb", "4c", 0.25, 0.25, 0], ["Sn", "4e", 0, 0.503, 0.25], ["Cl", "4e", 0, 0.8114, 0.25], ["Cl", "8f", 0.0172, 0.3356, 0.077], ["Cl", "8f", 0.206, 0.011, 0.0882]], "relaxed_in": "r²SCAN+rVV10", "starting_structure": "a calculated one from the Alexandria database"}, "values": {"sites": {"K": {"Vzz_1e21_V_per_m2": 1.41, "asymmetry": 0.2, "isotope": "39K", "quadrupole_coupling_size_MHz": 2.06, "highest_NQR_line_MHz": 1.04}, "Pb": {"Vzz_1e21_V_per_m2": 15.3, "asymmetry": 0.67}, "Sn": {"Vzz_1e21_V_per_m2": -9.47, "asymmetry": 0.4}, "Cl1": {"Vzz_1e21_V_per_m2": 9.33, "asymmetry": 0.46, "Vzz_axis": "at 16° to its shortest bond (to Pb)", "isotope": "35Cl", "quadrupole_coupling_size_MHz": 18.4, "highest_NQR_line_MHz": 9.54}, "Cl2": {"Vzz_1e21_V_per_m2": 9.89, "asymmetry": 0.19, "Vzz_axis": "at 12° to its shortest bond (to Sn)", "isotope": "35Cl", "quadrupole_coupling_size_MHz": 19.5, "highest_NQR_line_MHz": 9.83}, "Cl3": {"Vzz_1e21_V_per_m2": -3.67, "asymmetry": 0.3, "Vzz_axis": "at 90° to its shortest bond (to Sn)", "isotope": "35Cl", "quadrupole_coupling_size_MHz": 7.25, "highest_NQR_line_MHz": 3.68}}}, "ground_state": {"method": "r²SCAN+rVV10", "program": "dft", "energy_above_hull_meV_per_atom": 89, "magnetic_order": "none"}, "notes_on_the_results": {"notes": ["By Löwdin's projections, Cl1's p orbital along the axis of Vzz holds 1.71 electrons, and the two across it 1.92 each on average; Cl2's p orbital along the axis of Vzz holds 1.67 electrons, and the two across it 1.90 each on average; Cl3's p orbital along the axis of Vzz holds 1.93 electrons, and the two across it 1.81 each on average. These counts move charge from anions to cations, so they compare only between sites with like neighbours, and to about 0.03 electron. In our tests such counts followed large changes of a gradient, but not always those of about 10%."]}, "run_times": {"this_property": ["r²SCAN+rVV10 single point with electric field gradients (16 atoms, 96 k-points): 27 s on 16 vCPUs (Intel Xeon).", "r²SCAN+rVV10 single point (16 atoms, 96 k-points): 19 s on 16 vCPUs (Intel Xeon).", "Together these used 12 vCPU-minutes."]}}